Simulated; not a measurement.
{"formula": "Ni6Cu5Sn", "space_group": "Cmmm", "property": "Bader charges", "method": {"name": "r²SCAN, with Bader's analysis of the density", "program": "our DFT code", "known_error": "In our tests on over 100 crystals, our DFT code's and VASP's mean charges of an element differed by 0.01 e in the median, and by about 0.3 e at most, in perchlorates, where our DFT code's match a calculation with all the electrons."}, "notes": ["A Bader charge is not an oxidation state: in a salt it's usually smaller, and in an alloy it also counts how the atoms share the space.", "Our own script averages the atoms' charges, and gives any maximum of the density on a bond between two like atoms of a non-metal or metalloid to those atoms.", "Electrons between the atoms, as in an electride, count as an atom's unless the density has a maximum there.", "The values leave out spin–orbit coupling."], "caution": "The crystal's structure or ground state is in some doubt; see the notes after the results.", "values": {"mean_charges_e": {"Ni": -0.1, "Cu": 0.01, "Sn": 0.54}, "mean_basin_volumes_Å3": {"Ni": 11.4, "Cu": 11.0, "Sn": 14.8}}, "structure": {"cell": {"a": 3.697, "b": 11.052, "c": 6.785}, "sites": [["Ni", "4k", 0, 0, 0.2396], ["Ni", "8n", 0, 0.3303, 0.241], ["Cu", "2b", 0.5, 0, 0], ["Cu", "4i", 0, 0.1664, 0], ["Cu", "4j", 0, 0.1746, 0.5], ["Sn", "2c", 0.5, 0, 0.5]], "relaxed_in": "r²SCAN", "starting_structure": "a calculated one from the Alexandria database"}, "ground_state": {"method": "r²SCAN", "program": "our DFT code", "energy_above_hull_meV_per_atom": 66, "magnetic_order": "ferromagnetic", "kind_of_order_is_decided_in_this_method": false}, "notes_on_the_results": {"notes": ["The remaining notes are on the crystal's structure and ground state.", "The magnetic order is undecided, since the lowest states are too close to rank with confidence. DFT often gives a metal weak moments that the real one lacks, so this one's may not be real."]}, "run_times": {"this_property": ["Our DFT code, r²SCAN single point with Bader charges (12 atoms, 750 k-points, spin-polarised): 3.4 min on 16 vCPUs (Intel Xeon)."]}}